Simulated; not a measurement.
{"formula": "Ga3BN4", "space_group": "Cm", "property": "barrier to an ion's migration", "of": {"ion": "Ga", "charge": 3, "mechanism": "interstitial", "path": "the easiest"}, "method": {"name": "a search for hops in the learned potential PET-MAD, which gave no path to be calculated in r²SCAN", "program": "UPET 0.3.1 and ASE 3.30", "known_error": "For insulators' own interstitials we have compared only four barriers with measurements, and plain r²SCAN was 0.2 to 0.4 eV too low for F in three fluorites, and 0.06 for Ag in AgBr."}, "notes": ["Within one search, any second potential only recalculates the energies, with no atom moved, and its figures aren't given here.", "The remaining notes are on the crystal's structure and ground state.", "The gap in r²SCAN is typically 20 to 30% too narrow, by our tests."], "caution": "The crystal's structure or ground state is in some doubt; see the notes after the results.", "structure": {"cell": {"a": 11.122, "b": 3.045, "c": 5.264, "beta": 117}, "sites": [["Ga", "2a", 0, 0, 0], ["Ga", "2a", 0.2404, 0, 0.5795], ["Ga", "2a", 0.4822, 0, 0.4809], ["B", "2a", 0.7351, 0, 0.0501], ["N", "2a", 0.0517, 0, 0.3894], ["N", "2a", 0.2871, 0, 0.256], ["N", "2a", 0.5748, 0, 0.8993], ["N", "2a", 0.8011, 0, 0.8373]], "relaxed_in": "r²SCAN", "starting_structure": "an ordered model of a disordered alloy, made by putting other elements into a structure from the Materials Project or the Crystallography Open Database and relaxing it with the learned potential PET-OMat"}, "values": {"barrier_eV": null}, "ground_state": {"method": "r²SCAN", "program": "dft", "energy_above_hull_meV_per_atom": 271, "magnetic_order": "none"}, "notes_on_the_results": {"notes": ["No barrier is given, since the perfect crystal is unstable in the learned potential PET-MAD: relaxed from small random shifts, its atoms end up to 0.6 Å from their sites, and its energy falls by 25 meV per atom, which is too far for the search to follow hops between those sites. That rests on structures that the potential relaxed and DFT didn't.", "The remaining notes are on the crystal's structure and ground state.", "Another structure of this formula, one from the Materials Project in space group P-43m, lies 45 meV per atom below the crystal."]}, "run_times": {"this_property": ["The learned potential PET-MAD, relaxations and nudged elastic bands for an interstitial's hops, unfinished (73 atoms): 30 s on 16 vCPUs (Intel Xeon)."]}}